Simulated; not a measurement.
{"formula": "CaAu2Sb", "space_group": "Pmmm", "property": "optical response and colour of a metal", "method": {"name": "r²SCAN", "program": "dft", "known_error": "In our tests on 21 metals, its reflectance near 633 nm missed the measured one by 4 percentage points in the median, but by 19 to 28 in copper, TiN and AuAl₂, and in an earlier test by 38 in VN."}, "notes": ["The spectrum is that of independent particles, without local fields or spin–orbit coupling. The free electrons' damping isn't calculated, but taken as 0.1 eV. The transitions between bands are smeared by 0.1 eV, and their lifetimes, which would smooth peaks and dips, are left out.", "A reflectance is a flat surface's at normal incidence, and the colour is that of its mirror reflection in daylight. They and ε are means over polarisations. The film is free-standing and has that mean ε, and the sunlight is AM1.5G. The sphere is far smaller than the wavelength, and a value for a range is a mean over photon energy. The dip is the lowest clear local minimum from 390 to 750 nm, and its place is only rough.", "r²SCAN puts the filled d bands of Au too high, so any transitions from them begin too low, in a true metal by some tenths of an eV.", "The lowest plasmon is taken as the first energy at which ε₁ rises through zero with an ε₂ under 2, or under 5 if that zero is sharp. The strongest peak of energy loss can lie far higher."], "values": {"unscreened_plasma_energy_of_free_electrons_eV": 5.06, "least_unscreened_plasma_energy_over_polarisations_eV": 3.04, "polarisation_of_plasmon_and_onset": "along a", "lowest_plasmon_eV": 1.97, "interband_onset_eV": null, "width_of_clear_window_above_plasmon_eV": 0.0, "reflectance_percent": {"450 nm": 47, "550 nm": 48, "633 nm": 46, "650 nm": 50}, "permittivity_at_633_nm": {"ε1": 1.7, "ε2": 17}, "dip_in_reflectance": {"wavelength_nm": 600, "reflectance_percent": 42}, "interband_ε2": {"0.5 eV": 27, "0.75 eV": 15, "1 eV": 13, "1.25 eV": 14, "1.5 eV": 18, "2 eV": 17, "3 eV": 13, "5 eV": 5.7}, "colour_CIELAB": {"L*": 74, "a*": -3, "b*": 0, "C*": 3}, "sunlight_absorbed_by_an_opaque_piece_percent": 41, "daylight_through_a_10_nm_film_percent": 28, "width_of_hyperbolic_range_eV": 0.72, "absorption_of_a_small_sphere_in_water_um2_per_um3": {"400 to 700 nm": 18, "700 to 1350 nm": 7.4}, "mean_interband_ε2_from_800_to_2500_nm": 16}, "structure": {"cell": {"a": 3.467, "b": 4.711, "c": 5.707}, "sites": [["Ca", "1a", 0, 0, 0], ["Au", "2t", 0.5, 0.5, 0.2358], ["Sb", "1d", 0.5, 0, 0.5]], "relaxed_in": "r²SCAN", "starting_structure": "a calculated one from the Alexandria database"}, "ground_state": {"method": "r²SCAN", "program": "dft", "energy_above_hull_meV_per_atom": 95, "magnetic_order": "none"}, "notes_on_the_results": {"notes": ["The free electrons' plasma energy is 5.06 eV (6.0 along a, 5.6 along b and 3.0 along c). The plasmon is given for light polarised along a, where the crystal conducts best. With the transitions between bands, the lowest plasmon lies at 1.97 eV, where that polarisation's ε₁ rises through zero and ε₂, with the free electrons' part, is 2.2. With such a loss a zero counts only if its width is under a fifth of its energy, and this one's width is 0.24 eV, which depends on the assumed damping. By axis, the lowest plasmons are: 1.97 eV along a, none under 8 eV (a zero at 2.72 eV is too damped) along b and none under 8 eV (a zero at 0.59 eV is too damped) along c.", "Up to 8 eV, the mean ε₂ of the transitions between bands has a local peak of 18 at 1.6 eV. For light polarised along a, the ε₂ of the transitions between bands is already over 1 at 0.3 eV, the lowest energy that is looked at, so no onset is given. It is over 1 at the plasmon, so no clear window, in which it would stay under 1, opens there.", "At 633 nm, by axis, ε is −0.28 + 2.2i along a, −3.1 + 18i along b and 8.4 + 31i along c. Depending on the polarisation, it reflects 24% along a, 56% along b and 57% along c, a contrast of 33 points.", "Between 0.5 and 5 eV, a small sphere of it in water absorbs with its most prominent peak at 1.79 eV, where its cross-section for each volume is 32 μm² per μm³ and ε is −3.3 + 2.4i for the polarisation that absorbs most. By 5 eV that cross-section has risen further, to 81. The sphere's plasmon needs ε₁ near −3.5 and a small ε₂.", "From 0.70 eV to 1.42 eV the crystal is hyperbolic: ε₁ is negative for one polarisation and positive for another, and in both larger in size than ε₂. The loss matters least at 0.94 eV, where ε is −38 + 10i along a, −23 + 30i along b and 21 + 7.6i along c. Its lower end is set by the positive ε₁, and just beyond it ε is 7.4 + 8.0i along c. Its upper end is set by the positive ε₁, and just beyond it ε is 28 + 28i along c."]}, "run_times": {"this_property": ["r²SCAN single point with independent-particle optics (4 atoms, 630 k-points, 315-point k-mesh for the optics, 65 bands, k·p interpolation between the k-points): 42 s on 4 vCPUs (Intel Xeon)."]}}